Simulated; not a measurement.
{"formula": "TlBa2NpO6", "space_group": "C2/m", "property": "refractive index and optical absorption", "method": {"name": "r²SCAN by independent particles, moved to HSE06's gap, without excitons, local fields, phonons or spin–orbit coupling", "program": "dft", "known_error": "In our tests on 54 crystals with direct gaps over 1.2 eV, it missed the refractive index measured below the gap by 3% on average, while Abbe numbers were about a quarter too high, and absorption near the edge was often only half the measured."}, "notes": ["The onsets share the error of HSE06's gap. In our three tests on gaps that end in an empty f level, HSE06 without spin–orbit coupling lay 0 to 1.1 eV above the measured optical gap.", "Coordinates of k are in the reciprocal axes of the conventional cell.", "The remaining notes are on the crystal's structure and ground state.", "Where empty 5f levels set the gap, that in r²SCAN can be far narrower than a hybrid functional's, and we haven't tested it against measurement.", "With spin–orbit coupling a gap in r²SCAN is usually too narrow, so it needn't be nearer the real one than the gap without."], "caution": "Some of these results are doubtful; see the notes after them.", "structure": {"cell": {"a": 10.899, "b": 6.211, "c": 6.478, "beta": 123.06}, "sites": [["Tl", "2a", 0, 0, 0], ["Ba", "4i", 0.2474, 0, 0.7302], ["Np", "2d", 0, 0.5, 0.5], ["O", "4i", 0.3016, 0, 0.1839], ["O", "8j", 0.0723, 0.2748, 0.3653]], "relaxed_in": "r²SCAN", "starting_structure": "a calculated one from the Alexandria database"}, "values": {"refractive_index_at_long_wavelengths": 2.17, "electronic_permittivity": 4.71, "refractive_index_at_589_nm": 2.29, "refractive_index_at_589_nm_by_polarisation": {"nearly perpendicular to the bc plane": 2.27, "along b": 2.28, "at 3° from c": 2.32}, "birefringence_at_long_wavelengths": 0.038, "birefringence_at_589_nm": 0.049, "abbe_number": null, "onset_of_direct_absorption_at_1_per_μm_eV": 2.51, "onset_above_band_gap_eV": 0.33, "onset_of_direct_absorption_at_10_per_μm_eV": 3.23, "direct_absorption_at_589_nm_per_μm": 0, "efficiency_of_an_ideal_solar_cell_0.5_μm_thick_by_direct_absorption_percent": 7.1}, "ground_state": {"method": "r²SCAN", "program": "dft", "energy_above_hull_meV_per_atom": 84, "magnetic_order": "none"}, "notes_on_the_results": {"notes": ["Every transition is moved up by 1.45 eV, which makes the least direct gap 2.19 eV, as in HSE06. That is also its band gap, to within 0.02 eV.", "The transition across r²SCAN's least direct gap, at a point near k = (0.55, 0, −0.37), is forbidden or nearly so: its Kane energy 2|p|²/m is under 0.01 eV. No transition at that point up to 3.0 eV higher has a mean Kane energy of 1 eV.", "Direct absorption that is under 1 per μm, but can still matter in a thick piece, begins at the least direct gap of 2.19 eV.", "Some polarisation reaches 1 per μm at 2.26 eV, but from 2.57 to 3.12 eV none does, and only at 3.17 eV do they all. The first polarisation lies at 16° from a and the last along c, 42° apart. In between, the strongest absorption falls back to 0.07 per μm, at 2.91 eV.", "Up to 9 eV, the mean ε₂, smoothed by 0.1 eV, has peaks of 2.9 at 3.4 eV, 6.8 at 4.8 eV, 6.0 at 7.1 eV and 4.7 at 8.5 eV.", "The mean index rises by 0.0715 from 656 to 486 nm, for an Abbe number of 18.1, which doesn't count, since the crystal absorbs at or near those wavelengths.", "Sunlight (AM1.5G) offers 11.1 mA/cm² above the band gap of 2.18 eV, of which a film 500 nm thick on a mirror, with no reflection at its front, absorbs 4.2. With only the radiative loss of a perfect absorber with that gap, a film's efficiency would be 7.1%. That is as uncertain as the absorption near the edge.", "The shift exceeds the gap that it corrects, so the strength of the absorption near the edge is uncertain. With an empty 5f shell, the real absorption can begin far under HSE06's gap. UO₃'s begins about 1 eV under it (Wei et al., Chem. Sci. 16, 6744, 2025), and uranyl salts absorb from 2.5 eV (Skrodzki et al., Sci. Rep. 8, 11629, 2018), though our HSE06 gives UO₂F₂ a gap of 5.0 eV. If p, d or f levels of Tl and Np form a band edge, spin–orbit coupling mixes them, which can brighten a weak or forbidden transition, though not one that parity forbids, and can shrink the spread between polarisations. r²SCAN misplaces the f levels of Np, so the transitions from or to them are unreliable.", "Spin–orbit coupling, which is left out, narrows the least direct gap by 0.18 eV, and may move the onsets by as much. The absorption at 589 nm could then be much stronger.", "A weaker band lies below the main absorption, and the onset at 1 per μm may be either's."]}, "run_times": {"this_property": ["HSE06 single point with band energies (10 atoms, 100 k-points, bands at 6 k-points): 2.6 min on 16 vCPUs (Intel Xeon).", "r²SCAN single point with independent-particle optics, 2 runs (10 atoms, 180 k-points): 61 s (1 k-point for the optics, 37 empty bands) and 22 min (59 empty bands, k·p interpolation between the k-points) on 4 vCPUs (Intel Xeon).", "Together these used 2.2 vCPU-hours."]}}